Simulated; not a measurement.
{"series": "the step X–H + NH₃ → X–NH₂ + H₂ (X is the site's own atom), at the dangling bonds in a stack of SiO₂ on Si(001) (model 2)", "what_changes": "the site", "about": "These values are gathered from the members' own records, and the series may have further members that aren't given here. A pair of members is compared in the methods that have both. The methods disagree on it if two put it in opposite orders, each by more than any stated margin, and it's otherwise too close to tell if one is within that margin. Signs are counted likewise. A percentage is null where the mean size is within the margin. Agreement between methods doesn't show that they're right.", "quantities": [{"quantity": "the barrier from the start, in eV", "methods_and_checks": ["Plane-wave PAW DFT, with waves that fade out about a cutoff of 510 eV and end at 561, the one k-point (¼, ¼, ¼) and 0.01 eV of Gaussian smearing. A learned potential proposed each route, and r²SCAN and HSE06 each relaxed its ends and its elastic band, unless a member's note says otherwise. The other hybrids are single points on HSE06's path, and the other functionals on r²SCAN's. Each member has its own lowest route, so the partner atoms can differ, as well as what the series changes. A route has a start and an end. Each is this route's own local minimum, with the reactants or the products side by side, and their lowest form can lie well under it. Against 10 measured activation energies of H₂'s reaction with dangling bonds and of the H's loss, with zero-point terms, HSE06 was 0.35 eV off on average (16% of their size). That missed our marks, but beat predicting no change between like cases. The others' mean misses were: HISS 0.36 eV (17%), r²SCAN 0.39 eV (18%). At the Si and Ge of a channel, its barriers counted from H₂ in the gas were on average 0.33 eV too low (21%), and its energies to free an H atom 0.48 eV too high (18%). Some of the measured barriers count from H₂ dissolved in the oxide, which could move that first error by 0.1 eV (6%) either way. Those are all in Si, SiGe, SiC or SiO₂, and no other material's, passivant's or step's energy was checked."], "members": [{"member": "a dangling bond on Si, backed by three O, at H141, 2.6 Å into the amorphous SiO₂ from interface 1, Si(001) under SiO₂", "note": "In HSE06 the program warned that an end may lie above its minimum, which would make the barrier from it too low. In HSE06 the path passes a well of at least 0.22 eV, so it is more than one step, and only one of its tops was climbed.", "HSE06": 2.18, "HISS": 2.23, "r²SCAN": 2.17, "r²SCAN+rVV10": 2.16, "RPBE": 2.39}, {"member": "a dangling bond on Si, backed by three Si (a centre of the Pb family), at H136, 1.2 Å into the Si from interface 2, Si(001) under SiO₂", "note": "In HSE06 and r²SCAN the step between the relaxed ends differs from its name, as Si135–N259 also breaks. In r²SCAN another route's end, with the products placed otherwise, lies 0.33 eV under this one's, so the barrier from there is that much higher.", "HSE06": 1.96, "HISS": 2.21, "r²SCAN": 1.99, "r²SCAN+rVV10": 1.99, "RPBE": 1.83}, {"member": "a dangling bond on Si, backed by two O and one Si, at H134, 0.9 Å into the amorphous SiO₂ from interface 1, Si(001) under SiO₂", "HSE06": 1.32, "HISS": 1.47, "r²SCAN": 1.22, "r²SCAN+rVV10": 1.2, "RPBE": 1.29}], "agreement": {"margin": 0.05, "all methods": {"on_each_member's_sign": {"agree": 3, "disagree": 0}, "on_each_pair's_order": {"agree": 2, "disagree": 0, "too_close_to_tell": 1}}, "HISS against HSE06": {"on_each_member's_sign": {"agree": 3, "disagree": 0}, "on_each_pair's_order": {"agree": 2, "disagree": 0, "too_close_to_tell": 1}, "mean_difference": 0.15, "mean_absolute_difference_as_percent_of_the_mean_size": 8.2, "mean_absolute_difference_in_changes_between_members_as_percent_of_their_mean_size": 23.3}, "r²SCAN against HSE06": {"on_each_member's_sign": {"agree": 3, "disagree": 0}, "on_each_pair's_order": {"agree": 3, "disagree": 0}, "mean_difference": -0.0267, "mean_absolute_difference_as_percent_of_the_mean_size": 2.6, "mean_absolute_difference_in_changes_between_members_as_percent_of_their_mean_size": 15.1}, "r²SCAN+rVV10 against HSE06": {"on_each_member's_sign": {"agree": 3, "disagree": 0}, "on_each_pair's_order": {"agree": 3, "disagree": 0}, "mean_difference": -0.0367, "mean_absolute_difference_as_percent_of_the_mean_size": 3.1, "mean_absolute_difference_in_changes_between_members_as_percent_of_their_mean_size": 17.4}, "RPBE against HSE06": {"on_each_member's_sign": {"agree": 3, "disagree": 0}, "on_each_pair's_order": {"agree": 3, "disagree": 0}, "mean_difference": 0.0167, "mean_absolute_difference_as_percent_of_the_mean_size": 6.8, "mean_absolute_difference_in_changes_between_members_as_percent_of_their_mean_size": 39.5}}}, {"quantity": "the reverse barrier, in eV", "methods_and_checks": ["Plane-wave PAW DFT, with waves that fade out about a cutoff of 510 eV and end at 561, the one k-point (¼, ¼, ¼) and 0.01 eV of Gaussian smearing. A learned potential proposed each route, and r²SCAN and HSE06 each relaxed its ends and its elastic band, unless a member's note says otherwise. The other hybrids are single points on HSE06's path, and the other functionals on r²SCAN's. Each member has its own lowest route, so the partner atoms can differ, as well as what the series changes. A route has a start and an end. Each is this route's own local minimum, with the reactants or the products side by side, and their lowest form can lie well under it. Against 10 measured activation energies of H₂'s reaction with dangling bonds and of the H's loss, with zero-point terms, HSE06 was 0.35 eV off on average (16% of their size). That missed our marks, but beat predicting no change between like cases. The others' mean misses were: HISS 0.36 eV (17%), r²SCAN 0.39 eV (18%). At the Si and Ge of a channel, its barriers counted from H₂ in the gas were on average 0.33 eV too low (21%), and its energies to free an H atom 0.48 eV too high (18%). Some of the measured barriers count from H₂ dissolved in the oxide, which could move that first error by 0.1 eV (6%) either way. Those are all in Si, SiGe, SiC or SiO₂, and no other material's, passivant's or step's energy was checked."], "members": [{"member": "a dangling bond on Si, backed by three O, at H141, 2.6 Å into the amorphous SiO₂ from interface 1, Si(001) under SiO₂", "note": "In HSE06 the program warned that an end may lie above its minimum, which would make the barrier from it too low. In HSE06 the path passes a well of at least 0.22 eV, so it is more than one step, and only one of its tops was climbed.", "HSE06": 2.31, "HISS": 2.46, "r²SCAN": 2.36, "r²SCAN+rVV10": 2.35, "RPBE": 2.28}, {"member": "a dangling bond on Si, backed by three Si (a centre of the Pb family), at H136, 1.2 Å into the Si from interface 2, Si(001) under SiO₂", "note": "In HSE06 and r²SCAN the step between the relaxed ends differs from its name, as Si135–N259 also breaks. In r²SCAN another route's end, with the products placed otherwise, lies 0.33 eV under this one's, so the barrier from there is that much higher.", "HSE06": 0.62, "HISS": 0.78, "r²SCAN": 0.59, "r²SCAN+rVV10": 0.59, "RPBE": 0.56}, {"member": "a dangling bond on Si, backed by two O and one Si, at H134, 0.9 Å into the amorphous SiO₂ from interface 1, Si(001) under SiO₂", "HSE06": 0.8, "HISS": 0.98, "r²SCAN": 0.77, "r²SCAN+rVV10": 0.76, "RPBE": 0.62}], "agreement": {"margin": 0.05, "all methods": {"on_each_member's_sign": {"agree": 3, "disagree": 0}, "on_each_pair's_order": {"agree": 3, "disagree": 0}}, "HISS against HSE06": {"on_each_member's_sign": {"agree": 3, "disagree": 0}, "on_each_pair's_order": {"agree": 3, "disagree": 0}, "mean_difference": 0.163, "mean_absolute_difference_as_percent_of_the_mean_size": 13.1, "mean_absolute_difference_in_changes_between_members_as_percent_of_their_mean_size": 1.8}, "r²SCAN against HSE06": {"on_each_member's_sign": {"agree": 3, "disagree": 0}, "on_each_pair's_order": {"agree": 3, "disagree": 0}, "mean_difference": -0.00333, "mean_absolute_difference_as_percent_of_the_mean_size": 2.9, "mean_absolute_difference_in_changes_between_members_as_percent_of_their_mean_size": 4.7}, "r²SCAN+rVV10 against HSE06": {"on_each_member's_sign": {"agree": 3, "disagree": 0}, "on_each_pair's_order": {"agree": 3, "disagree": 0}, "mean_difference": -0.01, "mean_absolute_difference_as_percent_of_the_mean_size": 2.9, "mean_absolute_difference_in_changes_between_members_as_percent_of_their_mean_size": 4.7}, "RPBE against HSE06": {"on_each_member's_sign": {"agree": 3, "disagree": 0}, "on_each_pair's_order": {"agree": 3, "disagree": 0}, "mean_difference": -0.09, "mean_absolute_difference_as_percent_of_the_mean_size": 7.2, "mean_absolute_difference_in_changes_between_members_as_percent_of_their_mean_size": 8.9}}}, {"quantity": "the reaction energy, in eV", "methods_and_checks": ["Plane-wave PAW DFT, with waves that fade out about a cutoff of 510 eV and end at 561, the one k-point (¼, ¼, ¼) and 0.01 eV of Gaussian smearing. A learned potential proposed each route, and r²SCAN and HSE06 each relaxed its ends and its elastic band, unless a member's note says otherwise. The other hybrids are single points on HSE06's path, and the other functionals on r²SCAN's. Each member has its own lowest route, so the partner atoms can differ, as well as what the series changes. A route has a start and an end. Each is this route's own local minimum, with the reactants or the products side by side, and their lowest form can lie well under it. Against 10 measured activation energies of H₂'s reaction with dangling bonds and of the H's loss, with zero-point terms, HSE06 was 0.35 eV off on average (16% of their size). That missed our marks, but beat predicting no change between like cases. The others' mean misses were: HISS 0.36 eV (17%), r²SCAN 0.39 eV (18%). At the Si and Ge of a channel, its barriers counted from H₂ in the gas were on average 0.33 eV too low (21%), and its energies to free an H atom 0.48 eV too high (18%). Some of the measured barriers count from H₂ dissolved in the oxide, which could move that first error by 0.1 eV (6%) either way. Those are all in Si, SiGe, SiC or SiO₂, and no other material's, passivant's or step's energy was checked."], "members": [{"member": "a dangling bond on Si, backed by three O, at H141, 2.6 Å into the amorphous SiO₂ from interface 1, Si(001) under SiO₂", "note": "In HSE06 the program warned that an end may lie above its minimum, which would make the barrier from it too low. In HSE06 the path passes a well of at least 0.22 eV, so it is more than one step, and only one of its tops was climbed.", "HSE06": -0.13, "HISS": -0.23, "r²SCAN": -0.19, "r²SCAN+rVV10": -0.19, "RPBE": 0.12}, {"member": "a dangling bond on Si, backed by three Si (a centre of the Pb family), at H136, 1.2 Å into the Si from interface 2, Si(001) under SiO₂", "note": "In HSE06 and r²SCAN the step between the relaxed ends differs from its name, as Si135–N259 also breaks. In r²SCAN another route's end, with the products placed otherwise, lies 0.33 eV under this one's, so the barrier from there is that much higher.", "HSE06": 1.35, "HISS": 1.43, "r²SCAN": 1.4, "r²SCAN+rVV10": 1.4, "RPBE": 1.28}, {"member": "a dangling bond on Si, backed by two O and one Si, at H134, 0.9 Å into the amorphous SiO₂ from interface 1, Si(001) under SiO₂", "HSE06": 0.51, "HISS": 0.49, "r²SCAN": 0.46, "r²SCAN+rVV10": 0.44, "RPBE": 0.67}], "agreement": {"margin": 0.05, "all methods": {"on_each_member's_sign": {"agree": 2, "disagree": 1}, "on_each_pair's_order": {"agree": 3, "disagree": 0}}, "HISS against HSE06": {"on_each_member's_sign": {"agree": 3, "disagree": 0}, "on_each_pair's_order": {"agree": 3, "disagree": 0}, "mean_difference": -0.0133, "mean_absolute_difference_as_percent_of_the_mean_size": 10.1, "mean_absolute_difference_in_changes_between_members_as_percent_of_their_mean_size": 12.2}, "r²SCAN against HSE06": {"on_each_member's_sign": {"agree": 3, "disagree": 0}, "on_each_pair's_order": {"agree": 3, "disagree": 0}, "mean_difference": -0.02, "mean_absolute_difference_as_percent_of_the_mean_size": 8.0, "mean_absolute_difference_in_changes_between_members_as_percent_of_their_mean_size": 7.4}, "r²SCAN+rVV10 against HSE06": {"on_each_member's_sign": {"agree": 3, "disagree": 0}, "on_each_pair's_order": {"agree": 3, "disagree": 0}, "mean_difference": -0.0267, "mean_absolute_difference_as_percent_of_the_mean_size": 9.0, "mean_absolute_difference_in_changes_between_members_as_percent_of_their_mean_size": 8.1}, "RPBE against HSE06": {"on_each_member's_sign": {"agree": 2, "disagree": 1}, "on_each_pair's_order": {"agree": 3, "disagree": 0}, "mean_difference": 0.113, "mean_absolute_difference_as_percent_of_the_mean_size": 24.1, "mean_absolute_difference_in_changes_between_members_as_percent_of_their_mean_size": 21.6}}}, {"quantity": "the top's height over the separated reactants, with the site neutral, any molecule in the gas and any carrier at the band edge of Si, in eV", "methods_and_checks": ["Plane-wave PAW DFT, with waves that fade out about a cutoff of 510 eV and end at 561, the one k-point (¼, ¼, ¼) and 0.01 eV of Gaussian smearing. A learned potential proposed each route, and r²SCAN and HSE06 each relaxed its ends and its elastic band, unless a member's note says otherwise. The other hybrids are single points on HSE06's path, and the other functionals on r²SCAN's. Each member has its own lowest route, so the partner atoms can differ, as well as what the series changes. A route has a start and an end. Each is this route's own local minimum, with the reactants or the products side by side, and their lowest form can lie well under it. Against 10 measured activation energies of H₂'s reaction with dangling bonds and of the H's loss, with zero-point terms, HSE06 was 0.35 eV off on average (16% of their size). That missed our marks, but beat predicting no change between like cases. The others' mean misses were: HISS 0.36 eV (17%), r²SCAN 0.39 eV (18%). At the Si and Ge of a channel, its barriers counted from H₂ in the gas were on average 0.33 eV too low (21%), and its energies to free an H atom 0.48 eV too high (18%). Some of the measured barriers count from H₂ dissolved in the oxide, which could move that first error by 0.1 eV (6%) either way. Those are all in Si, SiGe, SiC or SiO₂, and no other material's, passivant's or step's energy was checked."], "members": [{"member": "a dangling bond on Si, backed by three O, at H141, 2.6 Å into the amorphous SiO₂ from interface 1, Si(001) under SiO₂", "note": "In HSE06 the program warned that an end may lie above its minimum, which would make the barrier from it too low. In HSE06 the path passes a well of at least 0.22 eV, so it is more than one step, and only one of its tops was climbed.", "HSE06": 2.21, "HISS": 2.22, "r²SCAN": 1.98, "r²SCAN+rVV10": 1.74, "RPBE": 2.73}, {"member": "a dangling bond on Si, backed by three Si (a centre of the Pb family), at H136, 1.2 Å into the Si from interface 2, Si(001) under SiO₂", "note": "In HSE06 and r²SCAN the step between the relaxed ends differs from its name, as Si135–N259 also breaks. In r²SCAN another route's end, with the products placed otherwise, lies 0.33 eV under this one's, so the barrier from there is that much higher.", "HSE06": 2.19, "HISS": 2.38, "r²SCAN": 1.98, "r²SCAN+rVV10": 1.72, "RPBE": 2.57}, {"member": "a dangling bond on Si, backed by two O and one Si, at H134, 0.9 Å into the amorphous SiO₂ from interface 1, Si(001) under SiO₂", "HSE06": 1.31, "HISS": 1.42, "r²SCAN": 1.03, "r²SCAN+rVV10": 0.77, "RPBE": 1.61}], "agreement": {"margin": 0.05, "all methods": {"on_each_member's_sign": {"agree": 3, "disagree": 0}, "on_each_pair's_order": {"agree": 2, "disagree": 1}}, "HISS against HSE06": {"on_each_member's_sign": {"agree": 3, "disagree": 0}, "on_each_pair's_order": {"agree": 2, "disagree": 0, "too_close_to_tell": 1}, "mean_difference": 0.103, "mean_absolute_difference_as_percent_of_the_mean_size": 5.4, "mean_absolute_difference_in_changes_between_members_as_percent_of_their_mean_size": 20.0}, "r²SCAN against HSE06": {"on_each_member's_sign": {"agree": 3, "disagree": 0}, "on_each_pair's_order": {"agree": 2, "disagree": 0, "too_close_to_tell": 1}, "mean_difference": -0.24, "mean_absolute_difference_as_percent_of_the_mean_size": 12.6, "mean_absolute_difference_in_changes_between_members_as_percent_of_their_mean_size": 7.8}, "r²SCAN+rVV10 against HSE06": {"on_each_member's_sign": {"agree": 3, "disagree": 0}, "on_each_pair's_order": {"agree": 2, "disagree": 0, "too_close_to_tell": 1}, "mean_difference": -0.493, "mean_absolute_difference_as_percent_of_the_mean_size": 25.9, "mean_absolute_difference_in_changes_between_members_as_percent_of_their_mean_size": 7.8}, "RPBE against HSE06": {"on_each_member's_sign": {"agree": 3, "disagree": 0}, "on_each_pair's_order": {"agree": 2, "disagree": 0, "too_close_to_tell": 1}, "mean_difference": 0.4, "mean_absolute_difference_as_percent_of_the_mean_size": 21.0, "mean_absolute_difference_in_changes_between_members_as_percent_of_their_mean_size": 24.4}}}]}